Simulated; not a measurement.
{"formula": "PrOBr", "space_group": "P4/nmm", "property": "point defect", "of": {"defect": "interstitial Br"}, "method": {"name": "HSE06 supercell at one k-point, with the atoms held where r²SCAN+rVV10 left them after a search in PBEsol, and corrected for its size", "program": "VASP 6.6.1, with our DFT code for the band gap and the permittivities, and pydefect 0.10.1 for the correction", "known_error": "This sort of defect wasn't checked systematically, but donors' levels deeper than 0.1 eV were 0.3 eV from measured ones on average, and anion vacancies' 0.5 eV; it binds localised holes less deeply than our study in r²SCAN, by up to 2 eV in the widest gaps."}, "notes": ["Charges from +1 to −1 were calculated, in a supercell of 48 atoms whose images lie 11.0 Å apart. There, at one mean-value k-point, away from Γ, VASP relaxed twelve defect structures with PBEsol, and then, with r²SCAN+rVV10, the best at each charge that the defect held. A relaxation stops, often at its first step in the second functional, once it is predicted to gain under 4 meV more in the first or 8 meV in the second, and that gain is counted. One that runs out of steps may have up to 50 meV left. The size correction (after Kumagai and Oba) uses a static permittivity of 10.6 to 13.8 by axis.", "A real Pr ion may take a hole itself, and turn tetravalent, so a state or level that has holes on other atoms may not be real.", "Each charge's spin was chosen at a k-point that splits degenerate levels, and in PBEsol unless another came close there, so a higher one may be the true one. Only its likeliest places were calculated, so a lower one may have been missed. Only the nearest neighbours are listed, so longer bonds may be left out.", "The remaining notes are on the crystal's structure and ground state.", "Pr is calculated as trivalent, with its 4f electrons held in the core, so their moment and levels are left out. Its PAW file is pslibrary's, regenerated with an added f projector that was set by agreement with VASP.", "Pr's filled 4f level can really lie above the anions' bands, and narrow the gap greatly.", "The gap in r²SCAN+rVV10 is usually too narrow, unless a real 4f level lies inside it."], "caution": "Some of these results are doubtful; see the notes after them.", "values": {"host_band_gap_eV": 5.53, "stable_charges": [1, 0, -1], "transition_levels": [{"charges": "+1/0", "above_valence_band_eV": 1.81, "below_conduction_band_eV": 3.71}, {"charges": "0/-1", "above_valence_band_eV": 1.96, "below_conduction_band_eV": 3.57}]}, "structure": {"origin_choice": 2, "cell": {"a": 4.107, "c": 7.364}, "sites": [["Pr", "2c", 0.25, 0.25, 0.1613], ["O", "2a", 0.75, 0.25, 0], ["Br", "2c", 0.25, 0.25, 0.636]], "relaxed_in": "r²SCAN+rVV10", "starting_structure": "a measured one from the Crystallography Open Database"}, "ground_state": {"method": "r²SCAN+rVV10", "program": "our DFT code", "energy_above_hull_meV_per_atom": 0, "magnetic_order_without_4f_moments": "none"}, "notes_on_the_results": {"notes": ["VASP then ran HSE06 on four of the defect's structures and on the perfect cell, with the atoms held. Those are the states that were stable in r²SCAN or might become so, and the hybrid hasn't tested any other charge. The valence-band top is the perfect cell's highest level, moved by r²SCAN's step from its k-point to the true top, and the gap of 5.5 eV is HSE06's by our DFT code. The 4f electrons of Pr are held in the core, so any band edge, level or trapping that they would bring is left out.", "As the Fermi level rises through the gap, the defect's charge goes from +1 to 0, then −1. (+1/0) lies 1.81 eV above the valence-band top and 3.71 eV below the conduction-band bottom. (0/−1) lies 1.96 eV above the valence-band top and 3.57 eV below the conduction-band bottom.", "Counting from the valence-band top, the study from r²SCAN+rVV10's energies, in the same gap, has (+1/0) unsettled at 1.86 eV; (0/−1) at 2.14 eV. That study's energy at a charge of 0 isn't plain r²SCAN's, whose self-interaction tends to spread a carrier. The trapped hole's energy is taken from its orbital, as calculated in the same structure without that carrier.", "At a charge of −1, it has 4 Br at 2.91 Å, 4 Pr at 3.11 to 3.15 Å and 2 O at 3.48 to 3.52 Å. At a charge of 0, with one unpaired electron and 90% of the atoms' spin on three Br, it has 2 Br at 2.62 Å and 2 Pr at 3.01 Å, and 2 Br atoms have moved 0.9 Å away from it. At a charge of +1, it has 2 Br at 2.38 Å.", "With self-interaction taken out, the study in r²SCAN traps a hole 2.14 eV from the valence-band top, at a charge of 0. Methods can differ by half an eV or more on such a carrier, even on one structure.", "The charge 0 is stable by only 0.07 eV, which is within this method's error, so it may not be stable at all. HSE06 often makes so wide a gap too narrow, by a few tenths of an eV or, in the widest, by over 2 eV, so levels may lie further from one edge or both than is given, and one just inside the true gap may be missed."]}, "run_times": {"this_property": ["Our DFT code, r²SCAN single point, 2 runs (6 atoms): 6 s (64 k-points) and 9 s (294 k-points) on 4 vCPUs (AMD EPYC).", "Our DFT code, r²SCAN single point with band energies, 3 runs (6 atoms): from 5 s (144 k-points, bands at 4 k-points) to 8 s (64 k-points, bands at 66 k-points) on 4 vCPUs (AMD EPYC), summing to 20 s.", "Our DFT code, HSE06 single point with band energies (6 atoms, 75 k-points, bands at 3 k-points): 34 s on 16 vCPUs (AMD EPYC).", "Our DFT code, r²SCAN DFPT Γ-point phonons, permittivity and Born charges with their ground state (6 atoms, 64 k-points, 64-point k-mesh for the field's response in a reduced basis, 288-point k-mesh for the sum of the electric susceptibility): 91 s on 4 vCPUs (AMD EPYC).", "pydefect, finite-size charge corrections, 23 runs: 1 to 4 s each on 4 vCPUs (AMD EPYC), summing to 60 s.", "Its runs, timed or not, include those on the perfect crystal, and the semilocal search for the defect's structures."]}}